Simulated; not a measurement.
{"material": "amorphous SiO₂/largely crystalline HfO₂ with an oxide layer of 50% Be and 50% Ho, at 10.9×10¹⁴ cations/cm²", "family": "thinner and thicker dipole layers between amorphous silica and largely crystalline hafnia", "design": {"dopant": "Ho", "codopant": "Be", "share": 50, "cations": 12}, "added_cations_1e14_per_cm2": {"Be": 5.44, "Ho": 5.44}, "method": "Learned potentials made this structure. NEP89 quenched the two films, and PET-MAD relaxed them, and then, with every mass set to 25 u, melted the middle of the stack at 5000 K, held it at 3200 K for 4.5 ps, cooled it to 1400 K in 9 ps and then to 100 K, and relaxed it. r²SCAN in our DFT code at 500 eV (PAW, Γ point, dipole correction) then relaxed it for up to 12 steps, towards 0.12 eV/Å. Atoms tagged 0 stayed where the potentials put them, and those tagged 2 moved as one body. The undoped stacks' and crystalline oxides' values were calculated beforehand in our DFT code, with the same PAW files. A threshold shift is the vacuum step of a blank, which is the same stack with a layer of HfO₂, less this stack's. The learned potential is poor for open 4f shells, so it melted Y in place of Ho, and only the DFT relaxation tells the two apart. There Ho is trivalent, with its 4f electrons held in the core, so their levels are left out of the gap. The blank's layer has as many cations as this one. What HSE06 adds to the blank is taken from a blank with eight. No cell was tested for whether bonds still join the silica to the hafnia.", "check_against_measurements": "At this dose the method failed its check. With La, Al and Y, mean shifts from the blank were 0.37 V off, where predicting no shift gives 0.29, though the three came out in the measured order. From the stack with no layer, which wasn't the check's zero, they were 0.20 V off. The measured values were interpolated or scaled from other doses, and the other elements and quantities are unchecked at this one. No measured shift was compared for Be. No measured shift was compared for Ho.", "limits": "There is no silicon channel, gate metal or fixed charge, and the layer was put at the interface by hand. The potentials have no explicit long-range electrostatics. PET-MAD's energies favour large dipoles more than r²SCAN's do, so it probably exaggerates differences between layers. The slab's free faces can set its gap. The melt's height is fixed by an assumed volume for each oxide, which the added thickness mostly repeats.", "note": "This is one small glass. Its step scatters from glass to glass by 0.6 to 1.2 V, depending on the layer, so only the mean of many is a prediction. A state's shares are as our DFT code divides it among the atoms, and another division would give other shares.", "caution": "Some of these results are doubtful; see the notes after them.", "zero_of_the_shifts": "The blank only adds HfO₂ to HfO₂, which should shift nothing, yet its vacuum step lies 0.41 ± 0.05 V from that of the stack with no layer, for an unknown cause. So the zero of these shifts is unsure by about that much, and those from the blank were mostly more negative than the measured ones. This layer's mean shift is negative from the blank and positive from the stack with no layer, so the calculation doesn't show which way it moves a threshold.", "threshold_shift_of_all_cells_V": {"mean": -0.375, "standard_error": 0.075, "cells": 128, "mean_from_the_stack_with_no_layer": 0.035}, "r2SCAN": {"vacuum_step_hafnia_less_silica_eV": -0.618, "slab_gap_eV": 4.281, "highest_filled_state_shares": {"O": 0.94, "Si": 0.0, "Hf": 0.01, "Be": 0.03, "Ho": 0.02}, "lowest_empty_state_shares": {"O": 0.4, "Si": 0.0, "Hf": 0.6, "Be": 0.0, "Ho": 0.01}, "threshold_shift_V": -0.82, "largest_force_left_eV_per_angstrom": 0.689, "dopants": {"Be": {"effective_coordination_number": 3.64, "oxygen_bond_angstrom": 1.616, "share_of_its_oxygens_on_Si": 0.41, "share_of_its_oxygens_on_Hf": 0.41}, "Ho": {"effective_coordination_number": 5.37, "oxygen_bond_angstrom": 2.23, "share_of_its_oxygens_on_Si": 0.38, "share_of_its_oxygens_on_Hf": 0.72}}, "Si_O_Si_bridges": 40, "oxygens_on_one_Si": 15, "O_O_bonds": 0}, "structure_from_the_learned_potentials": {"cell_angstrom": [10.5, 10.5, 29.0], "elements": "O Si Si O O Si Si O O Si O O O O O O Si Si O O O O O Si O O O O O Si O O Si Si Si O O O O O Si O Si O O Si O Si O O O O O O Si Si Si O Si O Si O O O O O Si Si Si O O O O O Hf O O O O O Hf O Hf O Hf O O O O Hf O O O O O Hf O Hf Hf O Hf O O Hf Hf O O O O Hf O O Hf O O Hf Hf O Hf Hf O Hf Hf O O O Hf O O O O Hf O Hf O O Hf Hf O O O O O O O O O Be O Be Be O Ho O O Ho Be O O O O O Be Ho Ho O Ho O O Be Ho", "tags": "100010010110110111110011000011111010011100101100100110011100101100100111222212212121221211222221122221211212112212211212111111212112211222111111111111111111111111111111111", "positions_angstrom": [[1.682, 0.245, 13.193], [0.858, 0.258, 6.518], [0.683, 7.931, 6.17], [0.767, 7.976, 7.8], [5.6, 1.568, 12.942], [5.648, 7.048, 6.424], [1.409, 3.101, 6.583], [1.179, 3.733, 10.614], [6.904, 7.275, 5.372], [5.751, 9.899, 16.685], [9.781, 10.401, 12.249], [8.52, 2.298, 8.045], [5.298, 8.41, 16.256], [6.987, 10.226, 11.964], [2.857, 6.079, 7.89], [2.747, 6.136, 15.051], [0.958, 5.067, 11.457], [6.996, 1.333, 12.126], [7.496, 5.322, 11.774], [2.14, 8.75, 9.856], [10.346, 3.455, 6.324], [1.143, 9.414, 5.636], [0.195, 2.422, 13.131], [9.86, 9.066, 11.355], [4.306, 6.373, 5.768], [8.108, 4.556, 6.824], [7.948, 8.412, 7.457], [8.141, 2.042, 5.572], [8.464, 8.278, 11.26], [7.862, 2.774, 9.495], [8.962, 3.606, 10.369], [10.043, 5.776, 11.18], [4.656, 6.958, 11.7], [8.178, 8.204, 5.836], [6.977, 8.924, 11.046], [1.36, 10.481, 8.04], [1.685, 6.778, 5.642], [2.846, 1.689, 10.326], [6.562, 9.294, 9.503], [1.985, 6.215, 10.575], [8.206, 0.493, 6.126], [6.148, 6.028, 7.572], [7.552, 5.135, 13.393], [6.993, 0.261, 7.22], [1.301, 4.999, 12.993], [2.026, 7.855, 11.179], [1.627, 2.932, 8.17], [8.802, 3.104, 6.649], [10.137, 9.491, 9.812], [5.395, 8.51, 7.154], [6.852, 3.969, 9.075], [8.178, 1.954, 12.991], [4.44, 6.59, 10.083], [9.749, 0.4, 6.64], [2.838, 5.842, 6.296], [2.289, 2.999, 9.656], [8.651, 5.197, 10.636], [4.675, 5.742, 12.683], [6.639, 9.308, 7.889], [1.596, 1.596, 5.95], [0.15, 0.792, 13.282], [2.412, 4.269, 6.01], [3.351, 7.956, 12.052], [7.097, 1.786, 10.516], [9.667, 7.594, 5.646], [8.064, 9.692, 5.131], [3.275, 5.733, 9.41], [0.899, 9.18, 8.891], [7.376, 5.182, 8.141], [8.31, 5.968, 9.227], [9.01, 4.404, 13.76], [3.462, 4.162, 9.566], [4.64, 6.618, 22.058], [4.31, 8.368, 23.869], [3.161, 10.118, 23.443], [7.118, 4.868, 23.822], [5.116, 2.494, 15.55], [9.563, 8.371, 23.866], [7.161, 10.122, 21.863], [2.22, 1.749, 16.485], [0.497, 1.369, 22.336], [8.932, 6.99, 18.048], [5.754, 4.868, 22.344], [10.488, 6.314, 15.404], [3.164, 3.118, 23.44], [1.866, 4.874, 23.819], [0.56, 4.939, 20.147], [7.167, 6.612, 21.861], [3.876, 0.329, 14.573], [6.799, 3.636, 16.121], [4.637, 3.118, 22.05], [4.636, 10.121, 22.058], [9.888, 6.622, 22.053], [1.865, 1.369, 23.809], [9.562, 4.874, 23.869], [0.373, 10.003, 19.477], [3.585, 6.914, 18.594], [8.417, 6.619, 23.446], [5.752, 1.371, 22.348], [9.56, 1.364, 23.864], [8.415, 3.12, 23.451], [2.144, 9.773, 18.778], [1.912, 3.122, 21.856], [1.762, 3.169, 19.666], [4.048, 2.188, 17.298], [7.167, 3.119, 21.865], [3.26, 4.002, 17.271], [9.888, 3.123, 22.061], [0.692, 1.412, 20.21], [10.337, 7.98, 16.701], [9.882, 10.119, 22.048], [7.121, 8.368, 23.815], [7.637, 7.04, 19.775], [1.912, 10.116, 21.856], [1.916, 6.618, 21.856], [7.152, 3.064, 19.727], [4.756, 5.182, 18.538], [4.306, 1.373, 23.868], [7.328, 10.24, 19.75], [3.164, 6.618, 23.444], [3.098, 4.753, 19.804], [2.05, 0.174, 15.278], [1.913, 6.491, 19.703], [5.415, 5.367, 16.399], [5.85, 4.7, 20.239], [8.71, 8.536, 15.801], [0.503, 4.873, 22.342], [5.867, 3.256, 18.056], [1.868, 8.371, 23.813], [10.094, 9.856, 17.671], [0.76, 8.173, 20.282], [8.415, 10.118, 23.445], [7.118, 1.373, 23.824], [9.826, 5.051, 18.002], [6.01, 8.557, 20.233], [4.308, 4.864, 23.863], [0.501, 8.372, 22.338], [5.75, 8.37, 22.344], [0.705, 3.533, 17.91], [5.822, 1.22, 20.228], [8.096, 2.302, 16.518], [8.339, 1.442, 19.524], [8.67, 8.797, 19.942], [6.371, 0.206, 15.424], [4.572, 0.138, 17.543], [1.669, 8.852, 16.002], [0.923, 6.512, 17.92], [5.301, 1.119, 14.6], [8.402, 4.646, 19.344], [9.247, 2.973, 13.274], [1.704, 3.378, 16.615], [7.828, 6.432, 14.308], [3.311, 7.474, 16.509], [5.95, 7.892, 11.691], [1.309, 3.966, 15.242], [3.479, 1.265, 12.369], [1.306, 5.525, 14.902], [0.615, 8.151, 11.893], [3.309, 1.938, 19.216], [7.011, 9.829, 17.741], [10.406, 0.478, 14.863], [6.316, 6.587, 18.442], [9.182, 5.559, 14.981], [4.122, 4.54, 14.413], [3.861, 10.382, 19.756], [2.911, 2.963, 13.401], [8.603, 0.272, 16.212], [6.45, 4.196, 14.108], [8.45, 4.987, 16.402], [1.454, 3.486, 13.726], [7.132, 7.033, 16.391]]}, "structure_after_r2SCAN": {"cell_angstrom": [10.5, 10.5, 29.0], "elements": "O Si Si O O Si Si O O Si O O O O O O Si Si O O O O O Si O O O O O Si O O Si Si Si O O O O O Si O Si O O Si O Si O O O O O O Si Si Si O Si O Si O O O O O Si Si Si O O O O O Hf O O O O O Hf O Hf O Hf O O O O Hf O O O O O Hf O Hf Hf O Hf O O Hf Hf O O O O Hf O O Hf O O Hf Hf O Hf Hf O Hf Hf O O O Hf O O O O Hf O Hf O O Hf Hf O O O O O O O O O Be O Be Be O Ho O O Ho Be O O O O O Be Ho Ho O Ho O O Be Ho", "tags": "100010010110110111110011000011111010011100101100100110011100101100100111222212212121221211222221122221211212112212211212111111212112211222111111111111111111111111111111111", "positions_angstrom": [[1.818, 0.242, 13.008], [0.858, 0.258, 6.518], [0.683, 7.931, 6.17], [0.767, 7.976, 7.8], [5.687, 1.633, 12.792], [5.648, 7.048, 6.424], [1.409, 3.101, 6.583], [1.241, 3.737, 10.561], [6.904, 7.275, 5.372], [5.946, 9.859, 16.347], [9.858, 10.376, 12.218], [8.52, 2.298, 8.045], [5.46, 8.395, 15.867], [7.084, 10.222, 11.946], [2.857, 6.079, 7.89], [2.875, 6.037, 14.817], [1.013, 5.083, 11.37], [7.11, 1.328, 12.085], [7.52, 5.4, 11.593], [2.158, 8.765, 9.841], [10.346, 3.455, 6.324], [1.143, 9.414, 5.636], [0.301, 2.412, 12.933], [9.892, 9.025, 11.352], [4.306, 6.373, 5.768], [8.108, 4.556, 6.824], [7.948, 8.412, 7.457], [8.141, 2.042, 5.572], [8.497, 8.238, 11.25], [7.897, 2.796, 9.482], [9.017, 3.639, 10.312], [10.128, 5.818, 11.036], [4.709, 6.959, 11.63], [8.178, 8.204, 5.836], [7.028, 8.919, 11.041], [1.36, 10.481, 8.04], [1.685, 6.778, 5.642], [2.916, 1.665, 10.218], [6.588, 9.293, 9.504], [2.06, 6.218, 10.526], [8.206, 0.493, 6.126], [6.148, 6.028, 7.572], [7.63, 5.16, 13.193], [6.993, 0.261, 7.22], [1.341, 5.006, 12.9], [2.071, 7.852, 11.151], [1.627, 2.932, 8.17], [8.802, 3.104, 6.649], [10.136, 9.465, 9.806], [5.395, 8.51, 7.154], [6.852, 3.969, 9.075], [8.287, 1.911, 12.983], [4.502, 6.622, 10.008], [9.749, 0.4, 6.64], [2.838, 5.842, 6.296], [2.352, 3.0, 9.618], [8.727, 5.239, 10.533], [4.745, 5.698, 12.54], [6.639, 9.308, 7.889], [1.596, 1.596, 5.95], [0.294, 0.796, 13.159], [2.412, 4.269, 6.01], [3.399, 7.933, 12.011], [7.198, 1.769, 10.486], [9.667, 7.594, 5.646], [8.064, 9.692, 5.131], [3.337, 5.732, 9.384], [0.899, 9.18, 8.891], [7.376, 5.182, 8.141], [8.375, 5.986, 9.127], [9.108, 4.423, 13.463], [3.528, 4.162, 9.528], [4.824, 6.685, 21.694], [4.494, 8.435, 23.505], [3.345, 10.185, 23.079], [7.302, 4.935, 23.459], [5.246, 2.504, 15.331], [9.747, 8.438, 23.502], [7.345, 10.189, 21.499], [2.451, 1.708, 16.269], [0.681, 1.435, 21.972], [9.172, 6.915, 17.675], [5.938, 4.934, 21.98], [10.608, 6.177, 15.232], [3.348, 3.185, 23.076], [2.05, 4.941, 23.455], [0.81, 4.996, 19.788], [7.351, 6.679, 21.497], [4.037, 0.305, 14.349], [6.939, 3.643, 15.916], [4.821, 3.185, 21.686], [4.82, 10.188, 21.694], [10.072, 6.689, 21.689], [2.049, 1.435, 23.445], [9.746, 4.941, 23.505], [0.722, 10.128, 19.12], [3.798, 6.96, 18.275], [8.601, 6.686, 23.082], [5.936, 1.438, 21.984], [9.744, 1.431, 23.5], [8.599, 3.186, 23.087], [2.422, 9.881, 18.336], [2.096, 3.189, 21.493], [2.053, 3.245, 19.328], [4.258, 2.164, 17.127], [7.351, 3.186, 21.501], [3.372, 3.944, 17.137], [10.072, 3.189, 21.697], [0.926, 1.516, 19.86], [10.535, 7.983, 16.435], [10.065, 10.186, 21.684], [7.305, 8.435, 23.451], [7.942, 6.508, 19.426], [2.096, 10.182, 21.492], [2.1, 6.685, 21.492], [7.425, 2.854, 19.367], [4.978, 5.243, 18.282], [4.49, 1.44, 23.505], [7.466, 9.973, 19.41], [3.348, 6.684, 23.08], [3.38, 4.845, 19.575], [2.237, 0.13, 15.097], [2.12, 6.548, 19.369], [5.511, 5.4, 16.172], [6.288, 4.884, 19.883], [8.964, 8.559, 15.462], [0.686, 4.94, 21.978], [6.029, 3.29, 17.822], [2.052, 8.437, 23.449], [10.26, 9.818, 17.429], [0.956, 8.268, 19.886], [8.599, 10.185, 23.081], [7.302, 1.44, 23.46], [10.13, 5.021, 17.471], [5.768, 8.92, 19.842], [4.492, 4.931, 23.5], [0.685, 8.439, 21.974], [5.934, 8.437, 21.98], [0.878, 3.428, 17.619], [6.055, 1.295, 19.87], [8.168, 2.27, 16.4], [8.532, 1.238, 19.158], [8.548, 8.407, 19.738], [6.566, 0.234, 15.131], [4.854, 0.147, 17.262], [1.866, 8.773, 15.703], [1.198, 6.489, 17.558], [5.436, 1.144, 14.397], [8.737, 4.521, 18.888], [9.356, 2.977, 13.057], [1.902, 3.275, 16.388], [7.957, 6.456, 14.082], [3.52, 7.414, 16.191], [5.972, 7.926, 11.69], [1.438, 3.878, 15.05], [3.605, 1.259, 12.215], [1.434, 5.436, 14.638], [0.661, 8.119, 11.873], [3.57, 1.931, 19.024], [7.242, 9.64, 17.338], [10.616, 0.533, 14.753], [6.538, 6.676, 18.155], [9.277, 5.55, 14.71], [4.258, 4.474, 14.244], [4.167, 10.325, 19.473], [3.018, 2.974, 13.162], [8.775, 0.267, 16.013], [6.56, 4.203, 13.908], [8.551, 4.952, 16.071], [1.561, 3.436, 13.54], [7.344, 7.131, 16.139]]}, "notes_on_the_results": {"known_limit": "Where our DFT code holds a lanthanide's 4f shell in the core, it uses pslibrary's PAW files with an added f projector. That projector was set by agreement with VASP, so a repeat in VASP isn't wholly independent. "}, "run_times": ["melt and quench of 2 cells with the learned potential PET-MAD, 64 runs (171 atoms): 2,297 to 5,352 s each on 4 vCPUs (AMD EPYC, Intel Xeon).", "r²SCAN relaxation in our DFT code, 128 runs (171 atoms): 134 to 730 s each on 16 vCPUs (AMD EPYC, Intel Xeon).", "HSE06 single point in our DFT code, 4 runs (171 atoms): 404 to 484 s each on 16 vCPUs (AMD EPYC)."]}